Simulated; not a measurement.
{"material": "AgTa₀.₂₅Nb₀.₇₅O₃/K₀.₅Na₀.₅NbO₃ on K₀.₅Na₀.₅NbO₃(001)", "family": "junctions of perovskite oxides", "design": {"substrate": "K0.5Na0.5NbO3", "face": "001", "first": "AgTa0.25Nb0.75O3", "second": "K0.5Na0.5NbO3"}, "junction": "AgTa₀.₂₅Nb₀.₇₅O₃/K₀.₅Na₀.₅NbO₃ on K₀.₅Na₀.₅NbO₃(001)", "structure": "perovskite", "substrate": "K₀.₅Na₀.₅NbO₃", "face": "(001)", "method": {"program": "dft", "version": "0.2.0 for most permittivities and relaxations of superlattices", "settings": "PAW at 520 eV. Each layer is relaxed in r²SCAN as a strained bulk crystal. Its band edges are those of a dielectric-dependent hybrid, which is PBE0 with its share of exact exchange set once to the inverse of the layer's electronic permittivity in r²SCAN. r²SCAN adds the shifts from a finer k-mesh and from spin–orbit coupling. The potentials at the atoms of an r²SCAN superlattice line up the two layers, whose middles are held while the interfaces relax, and the barriers are the mean of its two interfaces'."}, "check_against_measurements": {"summary": "The barrier for holes was compared with five measured junctions (Schafranek et al., 2011; Treske et al., 2015; Baniecki et al., 2017; Kim et al., 2019; Hoffmann et al., 2026), which are too few for a verdict. Two of the five are photoemission values that their authors think 0.3 and 0.4 eV too small, and two more junctions were left out since laboratories disagree. Its mean error was 0.58 eV in a value, more than the measured values' mean size of 0.34 eV, and 0.43 eV in a change between two junctions, which beats predicting no change (0.73 eV) only through one of the five. Two barriers calculated as 1.1 eV were measured as 0.16 and 0.30 eV, and one calculated as −0.54 eV as 0.15 eV. HSE06, which hadn't been chosen beforehand, did better on the same five, with 0.37 eV in a value and 0.16 eV in a change. The barrier for electrons did worse than predicting no change, with a mean error of 1.2 eV on six junctions, whose values were derived from valence offsets and gaps, or from tunnelling fits that their authors call underestimates (Kim et al., 2017 and 2019; Cho et al., 2021). Alloys and the gaps are unchecked.", "properties": {"barrier for holes": {"bar": "missed, with too few cases, an error in a change of 0.43 eV, against a bar of 0.35 and 0.73 for predicting no change, and an error in a value of 0.58 eV, against a bar of 0.17", "least_change_taken_as_resolved": "0.75 eV"}}, "failed": {"barrier for electrons": "an error in a change of 0.83 eV, against a bar of 0.13 and 0.27 for predicting no change"}}, "warnings": "An alloy is one small ordered cell, the interfaces are undoped, and the atoms don't vibrate. Whether a layer could be grown, or would relax its strain, separate or take another structure, is untested. Each bulk layer keeps a centre of inversion, so a ferroelectric is calculated unpolarised. The superlattice's free planes can polarise. In five junctions with a titanate, barring their moves in the plane changed the r²SCAN line-up by up to 0.05 eV. Relaxed in the DFT code's r²SCAN, eleven alloys' lattice constants lay from 0.1% below to 0.8% above the interpolated ones, so an alloy's strains can be out by that much. Two B cations in equal amounts are in rock-salt order, whose gap may be far from a random alloy's. The layers share an AO plane at one interface and a BO₂ plane at the other, and the barriers are the mean of the two. Those planes leave no charge even where the cations' valences differ, so any electron gas is left out.", "definitions": "The barrier for electrons is the second layer's conduction edge less the first's, and that for holes is the first's valence edge less the second's. Of the four methods, the last is the result, and the only one that the check against measurements speaks of. The substrate only sets the lattice in the plane. Strain is positive under tension, against a lattice that in an alloy is interpolated linearly between calculated ones.", "barriers_from_the_first_layer_into_the_second_eV": {"r²SCAN": {"electrons": -0.055, "holes": 0.455}, "HSE06": {"electrons": -0.064, "holes": 0.333}, "dielectric-dependent hybrid": {"electrons": 0.003, "holes": 0.556}, "that hybrid with spin–orbit coupling": {"electrons": -0.026, "holes": 0.649}}, "calculated_alignment": "between straddling and staggered, as one barrier is under 0.1 eV", "layers": [{"material": "AgTa₀.₂₅Nb₀.₇₅O₃", "is_an_ordered_model_of_an_alloy": true, "strains_along_the_cell_vectors_in_the_plane_percent": [0.31, 0.31], "principal_strains_in_the_plane_percent": [0.31, 0.31], "strain_along_the_growth_percent": -0.15, "mean_bonds_A": {"Ta–O": 1.992, "Nb–O": 1.995}, "mean_B_O_B_angles_degrees": {"in the plane": 161.3, "across the plane": 160.7}, "electronic_permittivity_r2scan": 6.77, "share_of_exact_exchange": 0.148, "orbitals_of_the_edges_r2scan": {"valence": {"O 2p": 0.44, "Ag 4d": 0.555}, "conduction": {"Ta 5d": 0.032, "Nb 4d": 0.953, "Ag 4d": 0.011}}, "gap_eV": {"r²SCAN": 1.66, "HSE06": 2.678, "dielectric-dependent hybrid": 2.541, "that hybrid with spin–orbit coupling": 2.444}, "structure_before_relaxing_A": {"symbols": ["O", "O", "O", "O", "O", "O", "O", "O", "O", "O", "O", "O", "Ta", "Nb", "Nb", "Nb", "Ag", "Ag", "Ag", "Ag"], "cell": [[5.572, 0.0, 0.0], [0.0, 5.572, 0.0], [0.0, 0.0, 7.84161]], "positions": [[1.2537, 1.5323, -0.196039], [4.0397, 1.2537, 0.196039], [1.5323, 4.3183, -0.196039], [4.3183, 4.0397, 0.196039], [0.278602, 0.0, 1.960403], [2.507398, 2.786, 1.960403], [1.5323, 1.2537, 4.116844], [4.3183, 1.5323, 3.724766], [1.2537, 4.0397, 4.116844], [4.0397, 4.3183, 3.724766], [-0.278602, 0.0, 5.881208], [3.064602, 2.786, 5.881208], [0.0, 0.0, 0.0], [2.786, 2.786, 0.0], [0.0, 0.0, 3.920805], [2.786, 2.786, 3.920805], [2.786, 0.0, 1.960403], [0.0, 2.786, 1.960403], [2.786, 0.0, 5.881208], [0.0, 2.786, 5.881208]]}, "structure_after_relaxing_A": {"symbols": ["O", "O", "O", "O", "O", "O", "O", "O", "O", "O", "O", "O", "Ta", "Nb", "Nb", "Nb", "Ag", "Ag", "Ag", "Ag"], "cell": [[5.572, 0.0, 0.0], [0.0, 5.572, 0.0], [0.000164, 0.14265, 7.844416]], "positions": [[1.237806, 1.686544, 7.608802], [4.026529, 1.240042, 0.234349], [1.545635, 4.474609, 7.610068], [4.334358, 4.028107, 0.235614], [0.333426, 0.03434, 1.959982], [2.45203, 2.819529, 1.961017], [1.556615, 1.30322, 4.156943], [4.342767, 1.625315, 3.687623], [1.229397, 4.089335, 4.156793], [4.015549, 4.41143, 3.687473], [5.238738, 0.108311, 5.884435], [3.120134, 2.895121, 5.883399], [0.0, -0.0, 0.0], [2.786, 2.786, 0.0], [8.2e-05, 0.071325, 3.922208], [2.786082, 2.857325, 3.922208], [2.783447, 0.037455, 1.963436], [0.005651, 2.823839, 1.964443], [2.788716, 0.105195, 5.880981], [-0.005487, 2.890812, 5.879974]]}}, {"material": "K₀.₅Na₀.₅NbO₃", "is_an_ordered_model_of_an_alloy": true, "strains_along_the_cell_vectors_in_the_plane_percent": [0.0, 0.0], "principal_strains_in_the_plane_percent": [0.0, 0.0], "strain_along_the_growth_percent": 0.97, "mean_bonds_A": {"Nb–O": 1.98}, "mean_B_O_B_angles_degrees": {"in the plane": 173.0, "across the plane": 173.4}, "electronic_permittivity_r2scan": 5.57, "share_of_exact_exchange": 0.18, "orbitals_of_the_edges_r2scan": {"valence": {"O 2p": 0.995, "Nb 4d": 0.005}, "conduction": {"O 2p": 0.006, "Nb 4d": 0.994}}, "gap_eV": {"r²SCAN": 2.06, "HSE06": 2.948, "dielectric-dependent hybrid": 3.101, "that hybrid with spin–orbit coupling": 3.067}, "structure_before_relaxing_A": {"symbols": ["O", "O", "O", "O", "O", "O", "O", "O", "O", "O", "O", "O", "Nb", "Nb", "Nb", "Nb", "K", "Na", "K", "Na"], "cell": [[5.572, 0.0, 0.0], [0.0, 5.572, 0.0], [0.0, 0.0, 7.88]], "positions": [[1.2537, 1.5323, -0.197], [4.0397, 1.2537, 0.197], [1.5323, 4.3183, -0.197], [4.3183, 4.0397, 0.197], [0.2786, 0.0, 1.97], [2.5074, 2.786, 1.97], [1.2537, 1.5323, 4.137], [4.0397, 1.2537, 3.743], [1.5323, 4.3183, 4.137], [4.3183, 4.0397, 3.743], [-0.2786, 0.0, 5.91], [3.0646, 2.786, 5.91], [0.0, 0.0, 0.0], [2.786, 2.786, 0.0], [0.0, 0.0, 3.94], [2.786, 2.786, 3.94], [2.786, 0.0, 1.97], [0.0, 2.786, 1.97], [2.786, 0.0, 5.91], [0.0, 2.786, 5.91]]}, "structure_after_relaxing_A": {"symbols": ["O", "O", "O", "O", "O", "O", "O", "O", "O", "O", "O", "O", "Nb", "Nb", "Nb", "Nb", "K", "Na", "K", "Na"], "cell": [[5.572, 0.0, 0.0], [0.0, 5.572, 0.0], [0.0, 0.0, 7.956599]], "positions": [[1.310756, 1.475254, 7.843004], [4.122403, 1.33641, 0.000484], [1.449597, 4.23559, 7.956115], [4.261244, 4.096746, 0.113595], [0.06354, 0.095247, 1.98915], [2.690294, 2.723201, 1.98915], [1.310756, 1.475254, 4.091895], [4.122403, 1.33641, 3.977816], [1.449597, 4.23559, 3.978784], [4.261244, 4.096746, 3.864705], [5.50846, -0.095247, 5.96745], [2.881706, 2.848799, 5.96745], [0.0, 0.0, 0.0], [2.786, 2.786, 0.0], [0.0, 0.0, 3.9783], [2.786, 2.786, 3.9783], [2.796024, -0.009784, 1.98915], [0.016806, 2.769535, 1.98915], [2.775976, 0.009784, 5.96745], [-0.016806, 2.802465, 5.96745]]}}], "superlattice": {"thicknesses_A": {"AgTa₀.₂₅Nb₀.₇₅O₃": 21.6, "K₀.₅Na₀.₅NbO₃": 25.9}, "atoms_held": [1, 3, 6, 8, 11, 14, 17, 20, 23, 26, 29, 31, 34, 36, 39, 42, 45, 48, 51, 53, 56, 59, 63, 66, 70, 73, 76, 79, 82, 85, 89, 92, 95, 98, 102, 105, 108, 111, 115, 118], "structure_before_relaxing_A": {"symbols": ["O", "O", "O", "O", "O", "O", "O", "O", "O", "O", "O", "O", "O", "O", "O", "O", "O", "O", "O", "O", "O", "O", "O", "O", "O", "O", "O", "O", "O", "O", "O", "O", "O", "Ta", "Ta", "Ta", "Nb", "Nb", "Nb", "Nb", "Nb", "Nb", "Nb", "Nb", "Ag", "Ag", "Ag", "Ag", "Ag", "Ag", "Ag", "Ag", "Ag", "Ag", "Ag", "O", "O", "O", "O", "O", "O", "O", "O", "O", "O", "O", "O", "O", "O", "O", "O", "O", "O", "O", "O", "O", "O", "O", "O", "O", "O", "O", "O", "O", "O", "O", "O", "O", "O", "O", "O", "O", "O", "O", "Nb", "Nb", "Nb", "Nb", "Nb", "Nb", "Nb", "Nb", "Nb", "Nb", "Nb", "Nb", "Nb", "K", "K", "K", "Na", "Na", "Na", "K", "K", "K", "K", "Na", "Na", "Na"], "cell": [[5.572, 0.0, 0.0], [0.0, 5.572, 0.0], [0.000451, 0.392288, 47.431091]], "positions": [[1.238093, 1.936181, 47.195477], [1.237806, 1.686544, 7.608802], [1.23797, 1.829194, 15.453218], [4.026693, 1.382692, 8.078765], [4.026857, 1.525342, 15.923181], [1.545922, 4.724246, 47.196743], [1.545635, 4.474609, 7.610068], [1.545799, 4.617259, 15.454484], [4.334522, 4.170757, 8.08003], [4.334686, 4.313407, 15.924446], [0.333426, 0.03434, 1.959982], [0.33359, 0.17699, 9.804398], [0.333754, 0.31964, 17.648814], [2.45203, 2.819529, 1.961017], [2.452194, 2.962179, 9.805433], [2.452358, 3.104829, 17.649849], [1.556615, 1.30322, 4.156943], [1.556779, 1.44587, 12.001359], [1.556943, 1.58852, 19.845775], [4.342767, 1.625315, 3.687623], [4.342931, 1.767965, 11.532039], [4.343095, 1.910615, 19.376455], [1.229397, 4.089335, 4.156793], [1.229561, 4.231985, 12.001209], [1.229725, 4.374635, 19.845625], [4.015549, 4.41143, 3.687473], [4.015713, 4.55408, 11.531889], [4.015877, 4.69673, 19.376305], [5.238738, 0.108311, 5.884435], [5.238902, 0.250961, 13.728851], [3.120134, 2.895121, 5.883399], [3.120298, 3.037771, 13.727815], [3.120462, 3.180421, 21.572231], [0.0, -0.0, -0.0], [0.000164, 0.14265, 7.844416], [0.000328, 0.2853, 15.688832], [2.786164, 2.92865, 7.844416], [2.786328, 3.0713, 15.688832], [8.2e-05, 0.071325, 3.922208], [0.000246, 0.213975, 11.766624], [0.00041, 0.356625, 19.61104], [2.786082, 2.857325, 3.922208], [2.786246, 2.999975, 11.766624], [2.78641, 3.142625, 19.61104], [2.783447, 0.037455, 1.963436], [2.783611, 0.180105, 9.807852], [2.783775, 0.322755, 17.652268], [0.005651, 2.823839, 1.964443], [0.005815, 2.966489, 9.808859], [0.005979, 3.109139, 17.653275], [2.788716, 0.105195, 5.880981], [2.78888, 0.247845, 13.725397], [5.566513, 2.890812, 5.879974], [5.566677, 3.033462, 13.72439], [5.566841, 3.176112, 21.568806], [1.311207, 1.867541, 23.447698], [1.311207, 1.867541, 31.404297], [1.311207, 1.867541, 39.360896], [4.122854, 1.728697, 23.561777], [4.122854, 1.728698, 31.518376], [4.122854, 1.728697, 39.474975], [4.122403, 1.33641, 0.000484], [1.450048, 4.627878, 23.560809], [1.450048, 4.627878, 31.517408], [1.450048, 4.627878, 39.474007], [4.261695, 4.489034, 23.674888], [4.261695, 4.489034, 31.631487], [4.261695, 4.489034, 39.588086], [4.261244, 4.096746, 0.113595], [0.063991, 0.487534, 25.550443], [0.063991, 0.487534, 33.507042], [0.063991, 0.487534, 41.463641], [2.690745, 3.115488, 25.550443], [2.690745, 3.115488, 33.507042], [2.690745, 3.115488, 41.463641], [1.311207, 1.867541, 27.653188], [1.311207, 1.867541, 35.609787], [1.311207, 1.867541, 43.566386], [4.122854, 1.728697, 27.539109], [4.122854, 1.728698, 35.495708], [4.122854, 1.728698, 43.452307], [1.450048, 4.627878, 27.540077], [1.450048, 4.627878, 35.496676], [1.450048, 4.627877, 43.453275], [4.261695, 4.489034, 27.425998], [4.261695, 4.489034, 35.382597], [4.261695, 4.489034, 43.339196], [5.508911, 0.29704, 21.572144], [5.508911, 0.29704, 29.528743], [5.508911, 5.86904, 37.485342], [5.508911, 5.86904, 45.441941], [2.882157, 3.241086, 29.528743], [2.882157, 3.241086, 37.485342], [2.882157, 3.241086, 45.441941], [0.000451, 0.392288, 23.561293], [0.000451, 0.392288, 31.517892], [0.000451, 0.392288, 39.474491], [2.786451, 3.178288, 23.561293], [2.786451, 3.178288, 31.517892], [2.786451, 3.178287, 39.474491], [2.786, 2.786, -0.0], [0.000451, 0.392288, 27.539593], [0.000451, 0.392288, 35.496192], [0.000451, 0.392288, 43.452791], [2.786451, 3.178288, 27.539593], [2.786451, 3.178287, 35.496192], [2.786451, 3.178288, 43.452791], [2.796475, 0.382504, 25.550443], [2.796475, 0.382504, 33.507042], [2.796475, 0.382504, 41.463641], [0.017257, 3.161822, 25.550443], [0.017257, 3.161822, 33.507042], [0.017257, 3.161822, 41.463641], [2.776427, 0.402072, 21.572144], [2.776427, 0.402072, 29.528743], [2.776427, 0.402072, 37.485342], [2.776427, 0.402072, 45.441941], [5.555645, 3.194752, 29.528743], [5.555645, 3.194753, 37.485342], [5.555645, 3.194753, 45.441941]]}, "structure_after_relaxing_A": {"symbols": ["O", "O", "O", "O", "O", "O", "O", "O", "O", "O", "O", "O", "O", "O", "O", "O", "O", "O", "O", "O", "O", "O", "O", "O", "O", "O", "O", "O", "O", "O", "O", "O", "O", "Ta", "Ta", "Ta", "Nb", "Nb", "Nb", "Nb", "Nb", "Nb", "Nb", "Nb", "Ag", "Ag", "Ag", "Ag", "Ag", "Ag", "Ag", "Ag", "Ag", "Ag", "Ag", "O", "O", "O", "O", "O", "O", "O", "O", "O", "O", "O", "O", "O", "O", "O", "O", "O", "O", "O", "O", "O", "O", "O", "O", "O", "O", "O", "O", "O", "O", "O", "O", "O", "O", "O", "O", "O", "O", "O", "Nb", "Nb", "Nb", "Nb", "Nb", "Nb", "Nb", "Nb", "Nb", "Nb", "Nb", "Nb", "Nb", "K", "K", "K", "Na", "Na", "Na", "K", "K", "K", "K", "Na", "Na", "Na"], "cell": [[5.572, 0.0, 0.0], [0.0, 5.572, 0.0], [0.000451, 0.392288, 47.431091]], "positions": [[1.210624, 1.956033, 47.171847], [1.237806, 1.686544, 7.608802], [1.194346, 1.869234, 15.476964], [4.026693, 1.382692, 8.078765], [3.98227, 1.476092, 15.916087], [1.52372, 4.698039, 47.320948], [1.545635, 4.474609, 7.610068], [1.595162, 4.659802, 15.448852], [4.334522, 4.170757, 8.08003], [4.393564, 4.256538, 15.898695], [0.27627, 0.036801, 1.957668], [0.33359, 0.17699, 9.804398], [0.28336, 0.331611, 17.642299], [2.519213, 2.729207, 1.968913], [2.452194, 2.962179, 9.805433], [2.510715, 3.19046, 17.632694], [1.617588, 1.250105, 4.160911], [1.556779, 1.44587, 12.001359], [1.570752, 1.588752, 19.697286], [4.422301, 1.705083, 3.72291], [4.342931, 1.767965, 11.532039], [4.362081, 1.947095, 19.459186], [1.167145, 4.036439, 4.120942], [1.229561, 4.231985, 12.001209], [1.18762, 4.343756, 19.830244], [3.942043, 4.487892, 3.682129], [4.015713, 4.55408, 11.531889], [3.972404, 4.759564, 19.450716], [5.246151, 0.086754, 5.882769], [5.238902, 0.250961, 13.728851], [3.105957, 2.896071, 5.879307], [3.120298, 3.037771, 13.727815], [2.980113, 3.154535, 21.581999], [0.008148, 0.122758, -0.006067], [0.000164, 0.14265, 7.844416], [0.023642, 0.148429, 15.680679], [2.786164, 2.92865, 7.844416], [2.777712, 2.9332, 15.687902], [0.034169, 0.263542, 3.92785], [0.000246, 0.213975, 11.766624], [-0.010907, 0.199672, 19.605137], [2.762012, 3.046909, 3.914746], [2.786246, 2.999975, 11.766624], [2.796288, 2.997661, 19.600064], [2.78887, 0.139547, 1.950417], [2.783611, 0.180105, 9.807852], [2.770989, 0.243733, 17.630997], [0.001969, 2.924285, 1.943122], [0.005815, 2.966489, 9.808859], [0.013585, 3.024665, 17.651543], [2.813418, 0.145092, 5.910295], [2.78888, 0.247845, 13.725397], [5.545824, 2.935425, 5.905188], [5.566677, 3.033462, 13.72439], [5.573307, 3.043577, 21.603199], [1.324714, 1.856111, 23.483061], [1.311207, 1.867541, 31.404297], [1.27683, 1.92536, 39.34616], [4.143428, 1.74806, 23.679719], [4.122854, 1.728698, 31.518376], [4.118403, 1.752618, 39.492221], [4.003829, 1.209759, 0.111263], [1.446011, 4.62211, 23.528404], [1.450048, 4.627878, 31.517408], [1.482737, 4.683767, 39.469003], [4.22035, 4.52711, 23.695232], [4.261695, 4.489034, 31.631487], [4.266285, 4.510052, 39.600375], [4.338971, 4.008889, 0.130587], [0.0979, 0.467158, 25.55784], [0.063991, 0.487534, 33.507042], [0.095202, 0.491623, 41.467788], [2.686551, 3.13588, 25.564987], [2.690745, 3.115488, 33.507042], [2.653322, 3.12283, 41.466461], [1.302162, 1.883887, 27.666218], [1.311207, 1.867541, 35.609787], [1.295705, 1.874152, 43.600148], [4.123397, 1.695093, 27.521383], [4.122854, 1.728698, 35.495708], [4.083494, 1.670317, 43.414819], [1.518562, 4.670099, 27.577834], [1.450048, 4.627878, 35.496676], [1.476155, 4.626333, 43.50678], [4.329328, 4.426816, 27.424694], [4.261695, 4.489034, 35.382597], [4.314989, 4.431593, 43.293712], [5.452672, 0.439503, 21.588041], [5.505219, 0.302017, 29.530684], [5.508911, 5.86904, 37.485342], [5.446187, 5.843374, 45.444564], [2.918124, 3.231068, 29.531855], [2.882157, 3.241086, 37.485342], [2.983278, 3.221402, 45.442633], [-0.006566, 0.26362, 23.579622], [0.000451, 0.392288, 31.517892], [0.005578, 0.312361, 39.484503], [2.778974, 3.051638, 23.576081], [2.786451, 3.178288, 31.517892], [2.771843, 3.100824, 39.472815], [2.792421, 2.90005, -0.007129], [-0.093723, 0.343418, 27.540147], [0.000451, 0.392288, 35.496192], [0.004188, 0.503543, 43.46696], [2.678566, 3.159321, 27.553325], [2.786451, 3.178287, 35.496192], [2.820764, 3.282028, 43.449205], [2.770546, 0.339352, 25.565213], [2.796475, 0.382504, 33.507042], [2.802054, 0.383353, 41.463309], [-0.099174, 3.011368, 25.567859], [0.017257, 3.161822, 33.507042], [0.035555, 3.166667, 41.449783], [2.780472, 0.291074, 21.617211], [2.755697, 0.401971, 29.545945], [2.776427, 0.402072, 37.485342], [2.773084, 0.478708, 45.428233], [5.468697, 3.150574, 29.541283], [5.555645, 3.194753, 37.485342], [5.600498, 3.36643, 45.422207]]}}, "run_times": ["r²SCAN relaxation of a strained layer in the DFT code, 4 runs (20 atoms): 37 to 85 s each on 16 vCPUs (AMD EPYC, Intel Xeon).", "r²SCAN bands and permittivity of a strained layer in the DFT code, 2 runs (20 atoms): 48 to 292 s each on 16 vCPUs (AMD EPYC, Intel Xeon).", "r²SCAN, HSE06, dielectric-dependent hybrid and spin–orbit levels of a strained layer in the DFT code, 2 runs (20 atoms): 126 to 171 s each on 16 vCPUs (AMD EPYC, Intel Xeon).", "r²SCAN relaxation of the superlattice (120 atoms): 452 s on 16 vCPUs (Intel Xeon)."]}